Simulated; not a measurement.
{"material": "Au(001) on Zr-ended ZrB₂(0001) (aluminium diboride structure)", "family": "metal films on borides", "design": {"metal": "Au(001)", "substrate": "ZrB2(0001):Zr"}, "interface": "Au(001) on Zr-ended ZrB₂(0001) (aluminium diboride structure)", "metal_structure": "fcc", "model": "A clean film on a clean face, at 0 K. It is strained to a common cell with at least six of its atoms to a layer, and never to a smaller one or a multiple of that, even where the two lattices match, so it usually meets the face at many different sites. The work of adhesion is the work to part them, or twice the metal's surface energy if that is less. The contact angle follows from it by the Young–Dupré equation.", "method": "r²SCAN+rVV10 with PAW at 450 eV, in the DFT code. The learned potential PET-MAD searched for the face's reconstruction and the film's placing, and DFT relaxed the lowest that it found, with the ceramic's lower half held and the film's outer layers rigid. There is no dipole correction. Each material's crystal and surface energy, and an insulator's band edges, were calculated once beforehand, and aren't among this design's timed runs.", "check_against_measurements": {"summary": "The work of adhesion was compared with published wetting, mostly read at second hand (Samsonov 1973, Passerone 2006 and 2007, and others). Nearly all is of liquid drops, whose works were divided by 0.78, the median ratio of the liquids' measured tensions to the calculated surface energies. On 18 pairs, changes were 1.21 J/m² off, against 1.36 for predicting none. All 18 were calculated to wet fully, though 13 were measured at over 90°, perhaps on oxidised faces. Each value is then twice the metal's surface energy, whatever the substrate. With one disputed pair, Cu on TiB₂, the method is no better than predicting no change. The height is unchecked. Those pairs are all on TiB₂, ZrB₂ and HfB₂, so the other borides are unchecked, as are films of Sb, Bi and compounds.", "properties": {"work of adhesion": {"bar": "missed, with an error in a change of 1.21 J/m² where at most 0.45 was allowed, and 55% of signs right where 80% were needed", "least_change_taken_as_resolved": "1.3 J/m²"}}}, "caution": "Some of these results are doubtful; see the notes after them.", "work_of_adhesion_J_per_m2": 2.79, "work_to_part_J_per_m2": 4.32, "work_to_part_before_sides_relax_J_per_m2": 4.38, "work_to_part_by_PET_MAD_J_per_m2": 3.61, "given_back_as_sides_relax_J_per_m2": {"film": 0.04, "ceramic": 0.02}, "contact_angle_degrees": 0, "metal_surface_energy_J_per_m2": 1.39, "ceramic_surface_energy_mean_of_both_faces_J_per_m2": 4.35, "first_layer_above_highest_ceramic_atom_angstrom": 2.33, "first_layer_to_nearest_ceramic_atom": {"Au–B": {"least_angstrom": 4.08, "mean_angstrom": 4.11, "film_atoms": 10, "film_atoms_near_the_least": 10, "near_means_within_angstrom": 0.35}, "Au–Zr": {"least_angstrom": 2.77, "mean_angstrom": 2.8, "film_atoms": 10, "film_atoms_near_the_least": 10, "near_means_within_angstrom": 0.35}}, "in_the_top_angstrom_of_a_cell_of_the_bare_face": "1 Zr", "area_angstrom2": 78.0, "film_principal_strains": [-0.0179, -0.0549], "angle_as_laid_between_film_shortest_in_plane_bond_and_face_shortest_repeat_degrees": 0.0, "k_mesh": [5, 2, 1], "structure_relaxed_by_PET_MAD": {"cell_angstrom": [[-0.0, 5.48, 0.0], [-14.238, -2.74, 0.0], [0.0, 0.0, 28.696]], "elements": ["B", "B", "B", "B", "B", "B", "B", "B", "B", "B", "B", "B", "B", "B", "B", "B", "B", "B", "Zr", "Zr", "Zr", "Zr", "Zr", "Zr", "Zr", "Zr", "Zr", "B", "B", "B", "B", "B", "B", "B", "B", "B", "B", "B", "B", "B", "B", "B", "B", "B", "B", "Zr", "Zr", "Zr", "Zr", "Zr", "Zr", "Zr", "Zr", "Zr", "B", "B", "B", "B", "B", "B", "B", "B", "B", "B", "B", "B", "B", "B", "B", "B", "B", "B", "Zr", "Zr", "Zr", "Zr", "Zr", "Zr", "Zr", "Zr", "Zr", "Au", "Au", "Au", "Au", "Au", "Au", "Au", "Au", "Au", "Au", "Au", "Au", "Au", "Au", "Au", "Au", "Au", "Au", "Au", "Au", "Au", "Au", "Au", "Au", "Au", "Au", "Au", "Au", "Au", "Au", "Au", "Au", "Au", "Au", "Au", "Au", "Au", "Au", "Au", "Au"], "positions_angstrom": [[-12.654, 1.827, 5.5], [-9.491, 1.827, 5.5], [-11.073, -0.913, 5.5], [-6.327, 1.827, 5.5], [-7.909, -0.913, 5.5], [-3.163, 1.827, 5.5], [-4.745, 4.567, 5.5], [-14.236, -0.913, 5.5], [-1.581, 4.567, 5.5], [-11.074, 0.914, 5.5], [-7.91, 0.914, 5.5], [-9.492, -1.826, 5.5], [-4.747, 0.914, 5.5], [-6.328, 3.654, 5.5], [-1.583, 0.914, 5.5], [-3.165, 3.654, 5.5], [-12.656, -1.826, 5.5], [-0.001, 3.654, 5.5], [-12.656, 0.0, 7.142], [-9.492, 0.0, 7.142], [-11.074, 2.74, 7.142], [-6.328, 0.0, 7.142], [-7.91, 2.74, 7.142], [-3.164, 0.0, 7.142], [-4.746, 2.74, 7.142], [-14.238, -2.74, 7.142], [-1.582, 2.74, 7.142], [-12.656, 1.827, 8.954], [-9.492, 1.827, 8.954], [-11.074, -0.913, 8.954], [-6.328, 1.827, 8.954], [-7.91, -0.913, 8.954], [-3.164, 1.827, 8.954], [-4.746, -0.913, 8.954], [-0.0, 1.827, 8.954], [-1.582, 4.567, 8.954], [-11.074, 0.913, 8.954], [-7.91, 0.913, 8.954], [-9.492, 3.653, 8.954], [-4.746, 0.913, 8.954], [-6.328, 3.653, 8.954], [-1.582, 0.913, 8.954], [-3.164, 3.653, 8.954], [-12.656, -1.827, 8.954], [0.0, 3.653, 8.954], [-12.655, 0.002, 10.737], [-9.492, 0.002, 10.739], [-11.073, 2.741, 10.74], [-6.329, 0.002, 10.736], [-7.911, 2.741, 10.739], [-3.165, 0.002, 10.734], [-4.746, 2.742, 10.735], [0.0, 0.001, 10.736], [-1.581, 2.742, 10.734], [-12.661, 1.825, 12.514], [-9.491, 1.824, 12.52], [-11.073, -0.908, 12.517], [-6.322, 1.825, 12.512], [-7.912, -0.908, 12.516], [-3.158, 1.828, 12.507], [-4.75, 4.57, 12.51], [-14.234, -0.909, 12.511], [-1.588, 4.567, 12.507], [-11.072, 0.912, 12.518], [-7.911, 0.912, 12.516], [-9.49, -1.821, 12.52], [-4.75, 0.914, 12.51], [-6.321, 3.659, 12.512], [-1.588, 0.917, 12.507], [-3.157, 3.656, 12.507], [-12.66, -1.821, 12.514], [0.004, 3.653, 12.511], [-12.637, 0.003, 14.263], [-9.493, 0.002, 14.274], [-11.09, 2.743, 14.196], [-6.348, 0.002, 14.258], [-7.882, 2.743, 14.194], [-3.196, 0.003, 14.225], [-4.705, 2.743, 14.206], [-0.036, 0.003, 14.201], [-1.548, 2.743, 14.233], [-5.273, 4.121, 16.612], [-8.116, 4.131, 16.613], [-10.941, 4.133, 16.617], [-13.777, 4.124, 16.611], [-16.641, 4.114, 16.617], [-5.27, 6.846, 16.612], [-8.115, 6.838, 16.611], [-10.942, 1.356, 16.614], [-13.779, 1.364, 16.608], [-16.644, 1.372, 16.616], [-3.839, 2.746, 18.905], [-6.687, 2.746, 18.897], [-9.529, 2.745, 18.896], [-12.372, 2.746, 18.896], [-15.217, 2.746, 18.901], [-3.83, 5.486, 18.914], [-6.679, 5.486, 18.924], [-9.527, 5.486, 18.935], [-12.377, 5.486, 18.928], [-15.226, 5.486, 18.916], [-5.258, 4.12, 21.146], [-8.106, 4.12, 21.146], [-10.953, 4.12, 21.146], [-13.801, 4.12, 21.146], [-16.648, 4.12, 21.146], [-5.258, 6.86, 21.146], [-8.106, 6.86, 21.146], [-10.953, 1.38, 21.146], [-13.801, 1.38, 21.146], [-16.648, 1.38, 21.146], [-3.834, 2.75, 23.196], [-6.682, 2.75, 23.196], [-9.529, 2.75, 23.196], [-12.377, 2.75, 23.196], [-15.224, 2.75, 23.196], [-3.834, 5.49, 23.196], [-6.682, 5.49, 23.196], [-9.529, 5.49, 23.196], [-12.377, 5.49, 23.196], [-15.224, 5.49, 23.196]]}, "structure_relaxed_by_DFT": {"cell_angstrom": [[-0.0, 5.48, 0.0], [-14.238, -2.74, 0.0], [0.0, 0.0, 28.696]], "elements": ["B", "B", "B", "B", "B", "B", "B", "B", "B", "B", "B", "B", "B", "B", "B", "B", "B", "B", "Zr", "Zr", "Zr", "Zr", "Zr", "Zr", "Zr", "Zr", "Zr", "B", "B", "B", "B", "B", "B", "B", "B", "B", "B", "B", "B", "B", "B", "B", "B", "B", "B", "Zr", "Zr", "Zr", "Zr", "Zr", "Zr", "Zr", "Zr", "Zr", "B", "B", "B", "B", "B", "B", "B", "B", "B", "B", "B", "B", "B", "B", "B", "B", "B", "B", "Zr", "Zr", "Zr", "Zr", "Zr", "Zr", "Zr", "Zr", "Zr", "Au", "Au", "Au", "Au", "Au", "Au", "Au", "Au", "Au", "Au", "Au", "Au", "Au", "Au", "Au", "Au", "Au", "Au", "Au", "Au", "Au", "Au", "Au", "Au", "Au", "Au", "Au", "Au", "Au", "Au", "Au", "Au", "Au", "Au", "Au", "Au", "Au", "Au", "Au", "Au"], "positions_angstrom": [[-12.654, 1.827, 5.5], [-9.491, 1.827, 5.5], [-11.073, -0.913, 5.5], [-6.327, 1.827, 5.5], [-7.909, -0.913, 5.5], [-3.163, 1.827, 5.5], [-4.745, 4.567, 5.5], [-14.236, -0.913, 5.5], [-1.581, 4.567, 5.5], [-11.074, 0.914, 5.5], [-7.91, 0.914, 5.5], [-9.492, -1.826, 5.5], [-4.747, 0.914, 5.5], [-6.328, 3.654, 5.5], [-1.583, 0.914, 5.5], [-3.165, 3.654, 5.5], [-12.656, -1.826, 5.5], [-0.001, 3.654, 5.5], [-12.656, 0.0, 7.142], [-9.492, 0.0, 7.142], [-11.074, 2.74, 7.142], [-6.328, 0.0, 7.142], [-7.91, 2.74, 7.142], [-3.164, 0.0, 7.142], [-4.746, 2.74, 7.142], [-14.238, -2.74, 7.142], [-1.582, 2.74, 7.142], [-12.656, 1.827, 8.954], [-9.492, 1.827, 8.954], [-11.074, -0.913, 8.954], [-6.328, 1.827, 8.954], [-7.91, -0.913, 8.954], [-3.164, 1.827, 8.954], [-4.746, -0.913, 8.954], [0.0, 1.827, 8.954], [-1.582, 4.567, 8.954], [-11.074, 0.913, 8.954], [-7.91, 0.913, 8.954], [-9.492, 3.653, 8.954], [-4.746, 0.913, 8.954], [-6.328, 3.653, 8.954], [-1.582, 0.913, 8.954], [-3.164, 3.653, 8.954], [-12.656, -1.827, 8.954], [0.0, 3.653, 8.954], [-12.656, -0.001, 10.731], [-9.492, -0.001, 10.729], [-11.076, 2.739, 10.733], [-6.329, -0.001, 10.732], [-7.908, 2.74, 10.734], [-3.167, -0.001, 10.736], [-4.743, 2.74, 10.736], [-0.004, -0.001, 10.736], [-1.58, 2.74, 10.736], [-12.66, 1.821, 12.499], [-9.492, 1.82, 12.494], [-11.072, -0.909, 12.497], [-6.325, 1.822, 12.5], [-7.913, -0.91, 12.499], [-3.158, 1.825, 12.506], [-4.753, 4.568, 12.505], [-14.232, -0.911, 12.503], [-1.589, 4.564, 12.505], [-11.073, 0.907, 12.497], [-7.914, 0.908, 12.499], [-9.492, -1.822, 12.495], [-4.753, 0.91, 12.505], [-6.325, 3.657, 12.501], [-1.589, 0.914, 12.505], [-3.158, 3.653, 12.506], [-12.66, -1.823, 12.499], [0.005, 3.649, 12.503], [-12.624, -0.002, 14.239], [-9.498, -0.001, 14.24], [-11.082, 2.738, 14.152], [-6.368, -0.001, 14.237], [-7.9, 2.739, 14.157], [-3.21, -0.001, 14.213], [-4.713, 2.739, 14.185], [-0.029, -0.001, 14.177], [-1.536, 2.738, 14.221], [-5.243, 4.124, 16.575], [-8.089, 4.132, 16.555], [-10.951, 4.123, 16.551], [-13.807, 4.117, 16.569], [-16.652, 4.11, 16.584], [-5.255, 6.843, 16.574], [-8.107, 6.836, 16.556], [-10.966, 1.346, 16.551], [-13.817, 1.351, 16.57], [-16.65, 1.367, 16.587], [-3.821, 2.742, 18.824], [-6.675, 2.742, 18.791], [-9.529, 2.743, 18.771], [-12.383, 2.742, 18.784], [-15.238, 2.744, 18.818], [-3.852, 5.484, 18.842], [-6.696, 5.484, 18.847], [-9.532, 5.483, 18.845], [-12.367, 5.481, 18.846], [-15.208, 5.482, 18.843], [-5.257, 4.118, 20.997], [-8.105, 4.118, 20.997], [-10.952, 4.118, 20.997], [-13.8, 4.118, 20.997], [-16.647, 4.118, 20.997], [-5.257, 6.858, 20.997], [-8.105, 6.858, 20.997], [-10.952, 1.378, 20.997], [-13.8, 1.378, 20.997], [-16.647, 1.378, 20.997], [-3.833, 2.748, 23.047], [-6.681, 2.748, 23.047], [-9.528, 2.748, 23.047], [-12.376, 2.748, 23.047], [-15.223, 2.748, 23.047], [-3.833, 5.488, 23.047], [-6.681, 5.488, 23.047], [-9.528, 5.488, 23.047], [-12.376, 5.488, 23.047], [-15.223, 5.488, 23.047]]}, "work_of_adhesion_is_capped": "The calculated work to part is larger than the metal's own work of cohesion, so the work of adhesion is the latter. The work to part is the interface's, and a margin of under about 0.1 J/m² doesn't settle which would break first.", "notes_on_the_results": {"known_limit": "The work to part is the strained film's, while the metal's surface energy is the unstrained one. The contact angle, the cap on the work of adhesion and any interface energy therefore mix the two, and may be biased where the strain changes the film's area by over 5%, as it does in this cell. The size of that bias wasn't calculated. "}, "run_times": ["search of a film's placings with PET-MAD (121 atoms): 75 s on 16 vCPUs (AMD EPYC).", "r²SCAN+rVV10 relaxation of a slab, 5 runs (40 to 121 atoms): 44 to 244 s each on 16 vCPUs (AMD EPYC)."]}